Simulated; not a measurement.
{"material": "amorphous SiO₂/largely crystalline HfO₂ with an oxide layer of 75% Cs and 25% Mg", "family": "dipole layers between amorphous silica and largely crystalline hafnia", "design": {"dopant": "Cs", "codopant": "Mg", "share": 25}, "added_cations_1e14_per_cm2": {"Cs": 5.44, "Mg": 1.81}, "method": "Learned potentials made this structure. NEP89 quenched the two films, and PET-MAD relaxed them, and then, with every mass set to 25 u, melted the middle of the stack at 5000 K, held it at 3200 K for 4.5 ps, cooled it to 1400 K in 9 ps and then to 100 K, and relaxed it. r²SCAN at 500 eV (PAW, Γ point, dipole correction) then relaxed it for up to 12 steps, towards 0.12 eV/Å. Atoms tagged 0 stayed where the potentials put them, and those tagged 2 moved as one body. The undoped stacks' and crystalline oxides' values were calculated beforehand in the DFT code, with the same PAW files. A threshold shift is the vacuum step of a blank, which is the same stack with a layer of HfO₂, less this stack's.", "check_against_measurements": "This method missed its check: for six elements, differences between mean shifts were 0.32 V off, where 0.25 was allowed and predicting no change gives 0.44. That supports a large change's direction, and not its size. The other quantities are unchecked. No measured shift was compared for Cs.", "limits": "There is no silicon channel, gate metal or fixed charge, and the layer was put at the interface by hand. The potentials have no explicit long-range electrostatics. PET-MAD's energies favour large dipoles more than r²SCAN's do, so it probably exaggerates differences between layers. The slab's free faces can set its gap. The melt's height is fixed by an assumed volume for each oxide, which the added thickness mostly repeats.", "note": "This is one small glass. Its step scatters from glass to glass by 0.6 to 1.2 V, depending on the layer, so only the mean of many is a prediction. A state's shares are as the DFT code divides it among the atoms, and another division would give other shares.", "zero_of_the_shifts": "The blank only adds HfO₂ to HfO₂, which should shift nothing, yet its vacuum step lies 0.26 ± 0.05 V from that of the stack with no layer, for an unknown cause. So the zero of these shifts is unsure by about that much, and those from the blank were mostly more negative than the measured ones.", "threshold_shift_of_all_cells_V": {"mean": -1.752, "standard_error": 0.116, "cells": 122, "mean_from_the_stack_with_no_layer": -1.481}, "r2SCAN": {"vacuum_step_hafnia_less_silica_eV": 1.451, "slab_gap_eV": 2.5, "highest_filled_state_shares": {"O": 0.91, "Si": 0.0, "Hf": 0.07, "Mg": 0.0, "Cs": 0.01}, "lowest_empty_state_shares": {"O": 0.69, "Si": 0.26, "Hf": 0.0, "Mg": 0.0, "Cs": 0.04}, "threshold_shift_V": -2.402, "largest_force_left_eV_per_angstrom": 0.114, "dopants": {"Cs": {"effective_coordination_number": 4.78, "oxygen_bond_angstrom": 2.994, "share_of_its_oxygens_on_Si": 0.5, "share_of_its_oxygens_on_Hf": 0.5}, "Mg": {"effective_coordination_number": 4.12, "oxygen_bond_angstrom": 2.013, "share_of_its_oxygens_on_Si": 0.12, "share_of_its_oxygens_on_Hf": 0.88}}, "Si_O_Si_bridges": 47, "oxygens_on_one_Si": 1, "O_O_bonds": 1}, "structure_from_the_learned_potentials": {"cell_angstrom": [10.5, 10.5, 30.0], "elements": "O O O O Si O O Si O O O Si O O Si O O Si O O O O O O O O O O Si O Si O Si O O Si O Si O O O O Si O Si O O Si O O Si Si Si O O Si O O O O O Si Si O Si Si O Si Si Si O O O O O O O O O O Hf Hf Hf Hf Hf O Hf O O Hf Hf O O O O O O O O Hf O O O Hf Hf O Hf O O Hf Hf O Hf O O Hf O O O O O O Hf O O Hf Hf Hf O O Hf Hf Hf O Hf O O O O O O O O O Mg Cs Cs O Cs Cs Cs O O O Mg O Cs", "tags": "0100001010110000100011001011011001110111011010101010100011111110001101102121212122212111221212222211221212211112222121111221121121112222111112211111111111111", "positions_angstrom": [[1.927, 1.31, 7.718], [8.444, 7.878, 12.34], [3.949, 4.829, 5.947], [0.362, 1.265, 5.597], [1.901, 1.433, 6.085], [4.692, 8.739, 5.463], [6.866, 5.81, 12.46], [2.369, 4.428, 6.077], [0.738, 3.528, 12.203], [0.579, 6.617, 7.521], [1.105, 6.136, 12.118], [5.589, 5.2, 11.709], [9.398, 4.539, 7.298], [5.057, 4.369, 8.148], [8.849, 8.543, 6.142], [2.846, 0.21, 5.571], [10.336, 8.298, 10.006], [0.757, 1.27, 8.834], [10.086, 7.746, 5.421], [2.122, 8.178, 5.942], [6.722, 9.886, 12.087], [9.27, 5.237, 12.409], [7.41, 8.107, 5.51], [7.438, 3.297, 8.523], [5.281, 2.511, 10.004], [5.612, 6.641, 6.756], [4.88, 7.831, 9.504], [9.42, 10.213, 11.672], [5.364, 5.053, 6.717], [0.553, 4.947, 14.495], [4.501, 2.441, 11.431], [6.166, 9.104, 7.581], [8.04, 3.655, 7.046], [2.9, 2.266, 11.345], [0.303, 5.409, 9.641], [8.9, 7.955, 9.332], [9.86, 1.13, 8.03], [0.482, 9.484, 11.084], [4.995, 3.766, 12.294], [0.764, 2.651, 9.729], [2.357, 2.89, 5.523], [7.831, 9.022, 9.963], [8.273, 6.362, 11.778], [6.804, 4.389, 6.236], [1.696, 3.254, 10.911], [1.598, 4.3, 7.532], [4.185, 8.937, 11.753], [5.981, 8.136, 6.273], [5.218, 10.352, 9.817], [1.528, 5.65, 5.322], [5.256, 10.136, 11.436], [9.491, 1.085, 6.443], [6.02, 3.709, 9.207], [8.904, 10.156, 5.991], [3.611, 9.394, 7.769], [0.962, 7.053, 6.003], [2.488, 4.613, 10.516], [2.481, 7.247, 10.244], [8.392, 6.546, 10.13], [0.939, 0.12, 9.921], [6.284, 4.839, 10.302], [8.118, 9.266, 11.545], [3.962, 7.596, 10.811], [8.875, 8.168, 7.717], [4.966, 9.235, 8.66], [0.256, 5.11, 8.036], [4.438, 6.316, 11.693], [0.31, 4.965, 12.952], [3.306, 9.262, 6.169], [1.551, 5.967, 10.568], [4.911, 1.06, 12.16], [8.444, 2.309, 6.223], [2.58, 6.613, 24.616], [2.789, 8.05, 20.55], [2.576, 1.364, 24.619], [1.139, 10.346, 16.687], [6.078, 9.053, 24.674], [9.518, 0.174, 20.995], [4.325, 1.403, 22.664], [0.766, 0.296, 19.164], [9.579, 5.242, 23.144], [4.328, 2.656, 24.249], [0.829, 7.905, 24.246], [9.468, 4.357, 19.43], [7.827, 7.906, 24.246], [2.356, 4.04, 17.141], [0.862, 6.788, 20.531], [9.581, 7.959, 20.668], [7.827, 1.406, 22.664], [0.828, 2.655, 24.247], [0.712, 1.729, 20.608], [2.579, 9.054, 24.678], [10.284, 9.772, 16.916], [0.83, 4.127, 22.858], [0.824, 1.405, 22.662], [2.578, 3.805, 24.676], [9.577, 6.61, 24.616], [7.825, 6.656, 22.662], [0.916, 8.21, 18.887], [2.378, 9.592, 19.389], [6.076, 6.612, 24.616], [9.578, 3.801, 24.67], [10.255, 2.409, 15.914], [2.58, 10.492, 23.15], [10.262, 1.279, 17.466], [6.078, 1.363, 24.619], [6.078, 5.242, 23.145], [9.442, 4.926, 17.341], [7.592, 3.125, 19.282], [8.074, 6.384, 17.224], [4.223, 1.49, 20.386], [7.828, 9.379, 22.858], [6.078, 10.492, 23.149], [9.579, 9.05, 24.67], [6.079, 3.804, 24.673], [7.988, 1.499, 20.458], [4.326, 6.653, 22.659], [8.387, 8.188, 18.11], [9.824, 5.435, 21.076], [4.687, 3.084, 19.261], [5.965, 7.945, 20.215], [4.328, 4.127, 22.859], [4.328, 7.904, 24.246], [9.536, 2.804, 20.919], [4.207, 5.708, 18.888], [7.828, 2.656, 24.247], [9.666, 9.238, 19.177], [6.126, 4.564, 19.118], [4.328, 9.377, 22.86], [2.515, 0.254, 21.044], [2.677, 4.331, 19.076], [4.453, 6.837, 20.604], [9.58, 10.492, 23.147], [0.832, 9.378, 22.86], [2.578, 5.242, 23.146], [7.828, 4.128, 22.857], [6.102, 0.775, 20.806], [5.87, 5.309, 21.018], [2.439, 2.729, 20.374], [2.577, 5.491, 21.021], [0.251, 2.77, 18.734], [9.578, 1.36, 24.619], [0.827, 6.653, 22.662], [0.882, 5.361, 19.097], [0.514, 4.202, 16.416], [2.447, 1.738, 14.866], [10.494, 8.124, 14.645], [3.915, 0.216, 18.845], [4.021, 6.022, 15.869], [7.777, 3.796, 14.979], [6.192, 9.794, 17.499], [8.085, 6.763, 15.379], [7.889, 5.7, 19.339], [8.616, 0.632, 18.617], [7.738, 7.12, 20.706], [6.385, 5.229, 17.235], [8.521, 2.39, 11.232]]}, "structure_after_r2SCAN": {"cell_angstrom": [10.5, 10.5, 30.0], "elements": "O O O O Si O O Si O O O Si O O Si O O Si O O O O O O O O O O Si O Si O Si O O Si O Si O O O O Si O Si O O Si O O Si Si Si O O Si O O O O O Si Si O Si Si O Si Si Si O O O O O O O O O O Hf Hf Hf Hf Hf O Hf O O Hf Hf O O O O O O O O Hf O O O Hf Hf O Hf O O Hf Hf O Hf O O Hf O O O O O O Hf O O Hf Hf Hf O O Hf Hf Hf O Hf O O O O O O O O O Mg Cs Cs O Cs Cs Cs O O O Mg O Cs", "tags": "0100001010110000100011001011011001110111011010101010100011111110001101102121212122212111221212222211221212211112222121111221121121112222111112211111111111111", "positions_angstrom": [[1.927, 1.31, 7.718], [8.405, 7.949, 12.288], [3.949, 4.829, 5.947], [0.362, 1.265, 5.597], [1.901, 1.433, 6.085], [4.692, 8.739, 5.463], [6.805, 5.89, 12.408], [2.369, 4.428, 6.077], [0.719, 3.641, 12.185], [0.579, 6.617, 7.521], [1.085, 6.23, 12.062], [5.554, 5.226, 11.674], [9.398, 4.539, 7.298], [5.057, 4.369, 8.148], [8.849, 8.543, 6.142], [2.846, 0.21, 5.571], [10.324, 8.31, 10.012], [0.757, 1.27, 8.834], [10.086, 7.746, 5.421], [2.122, 8.178, 5.942], [6.715, 9.964, 12.035], [9.231, 5.324, 12.367], [7.41, 8.107, 5.51], [7.438, 3.297, 8.523], [5.261, 2.518, 10.0], [5.612, 6.641, 6.756], [4.883, 7.829, 9.484], [9.427, 10.263, 11.634], [5.364, 5.053, 6.717], [0.508, 5.164, 14.451], [4.461, 2.468, 11.423], [6.166, 9.104, 7.581], [8.04, 3.655, 7.046], [2.866, 2.322, 11.308], [0.264, 5.436, 9.623], [8.894, 7.986, 9.342], [9.86, 1.13, 8.03], [0.506, 9.51, 11.097], [4.96, 3.798, 12.269], [0.738, 2.657, 9.724], [2.357, 2.89, 5.523], [7.83, 9.084, 9.922], [8.218, 6.434, 11.762], [6.804, 4.389, 6.236], [1.66, 3.312, 10.898], [1.598, 4.3, 7.532], [4.195, 8.937, 11.725], [5.981, 8.136, 6.273], [5.185, 10.366, 9.797], [1.528, 5.65, 5.322], [5.228, 10.17, 11.425], [9.491, 1.085, 6.443], [6.021, 3.701, 9.212], [8.904, 10.156, 5.991], [3.611, 9.394, 7.769], [0.962, 7.053, 6.003], [2.446, 4.661, 10.45], [2.47, 7.283, 10.165], [8.341, 6.591, 10.102], [0.955, 0.099, 9.876], [6.275, 4.844, 10.288], [8.118, 9.344, 11.506], [3.938, 7.615, 10.78], [8.875, 8.168, 7.717], [4.966, 9.235, 8.66], [0.256, 5.11, 8.036], [4.376, 6.31, 11.629], [0.269, 5.088, 12.918], [3.306, 9.262, 6.169], [1.525, 6.024, 10.528], [4.86, 1.083, 12.147], [8.444, 2.309, 6.223], [2.027, 7.042, 24.364], [2.248, 8.462, 20.288], [2.023, 1.793, 24.367], [0.548, 10.733, 16.374], [5.525, 9.482, 24.422], [8.97, 0.593, 20.725], [3.772, 1.833, 22.412], [0.203, 0.685, 18.882], [9.026, 5.671, 22.892], [3.775, 3.086, 23.996], [0.276, 8.335, 23.994], [8.912, 4.748, 19.189], [7.274, 8.335, 23.994], [1.917, 4.371, 17.001], [0.31, 7.187, 20.269], [9.014, 8.351, 20.364], [7.274, 1.835, 22.412], [0.275, 3.085, 23.995], [0.14, 2.112, 20.351], [2.026, 9.483, 24.426], [9.71, 10.144, 16.636], [0.277, 4.556, 22.606], [0.271, 1.834, 22.41], [2.026, 4.234, 24.424], [9.024, 7.039, 24.364], [7.272, 7.085, 22.41], [0.381, 8.601, 18.621], [1.827, 10.007, 19.137], [5.523, 7.042, 24.364], [9.025, 4.231, 24.418], [9.709, 2.786, 15.652], [2.028, 10.921, 22.897], [9.678, 1.648, 17.2], [5.525, 1.793, 24.367], [5.525, 5.672, 22.893], [8.919, 5.284, 17.092], [7.023, 3.531, 19.035], [7.556, 6.734, 16.925], [3.659, 1.899, 20.159], [7.275, 9.808, 22.606], [5.525, 10.922, 22.897], [9.026, 9.479, 24.418], [5.526, 4.233, 24.421], [7.427, 1.899, 20.203], [3.773, 7.083, 22.407], [7.889, 8.558, 17.744], [9.271, 5.844, 20.815], [4.137, 3.522, 19.084], [5.43, 8.386, 19.922], [3.775, 4.556, 22.607], [3.775, 8.334, 23.994], [8.983, 3.206, 20.655], [3.693, 6.144, 18.656], [7.276, 3.086, 23.995], [9.113, 9.613, 18.878], [5.584, 4.999, 18.878], [3.775, 9.806, 22.608], [1.959, 0.656, 20.782], [2.188, 4.736, 18.929], [3.921, 7.287, 20.365], [9.027, 10.921, 22.895], [0.279, 9.808, 22.608], [2.026, 5.671, 22.894], [7.275, 4.558, 22.605], [5.538, 1.192, 20.542], [5.35, 5.761, 20.764], [1.874, 3.123, 20.158], [2.044, 5.912, 20.766], [-0.318, 3.147, 18.448], [9.026, 1.789, 24.367], [0.274, 7.082, 22.41], [0.352, 5.746, 18.848], [0.052, 4.491, 16.348], [2.297, 2.121, 15.222], [10.258, 8.227, 14.739], [3.321, 0.674, 18.557], [3.413, 6.452, 15.717], [7.211, 4.026, 14.945], [5.619, 10.102, 17.354], [7.682, 6.981, 15.059], [7.353, 6.115, 19.052], [8.023, 1.009, 18.346], [7.182, 7.501, 20.464], [5.833, 5.625, 16.962], [8.514, 2.457, 11.574]]}, "run_times": ["melt and quench of 2 cells with the learned potential PET-MAD, 64 runs (157 atoms): 2,923 to 5,324 s each on 4 vCPUs (AMD EPYC, Intel Xeon).", "r²SCAN relaxation, 126 runs (157 atoms): 111 to 1,093 s each on 16 vCPUs (AMD EPYC, Intel Xeon).", "HSE06 single point, 4 runs (157 atoms): 379 to 848 s each on 16 vCPUs (AMD EPYC, Intel Xeon)."]}